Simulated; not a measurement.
{"formula": "BaZrO3", "space_group": "Pm-3m", "property": "pair of antisites", "of": {"defect": "Ba and Zr on each other's sites", "charge": 0}, "method": {"name": "r²SCAN supercell, relaxed in a fixed cell", "program": "dft", "known_error": "It wasn't checked against measurement; in seven tests a larger cell changed it by up to 0.34 eV, and may change it by more where the two atoms aren't neighbours or leave their sites."}, "notes": ["Two nearby atoms of unlike elements, from among Ba and Zr, were exchanged in a supercell of 60 atoms that repeats every 10.3 Å, and all atoms were relaxed in the fixed cell.", "Only the neutral defect was calculated, though in a crystal with a gap a charged one may cost less.", "The remaining notes are on the crystal's structure and ground state.", "The gap in r²SCAN is typically 20 to 30% too narrow, by our tests."], "structure": {"cell": {"a": 4.205}, "sites": [["Ba", "1a", 0, 0, 0], ["Zr", "1b", 0.5, 0.5, 0.5], ["O", "3c", 0, 0.5, 0.5]], "relaxed_in": "r²SCAN", "starting_structure": "a measured one from the Crystallography Open Database"}, "values": {"energy_to_exchange_two_nearby_atoms_eV": 6.32}, "ground_state": {"method": "r²SCAN", "program": "dft", "energy_above_hull_meV_per_atom": 0, "magnetic_order": "none"}, "notes_on_the_results": {"notes": ["The pair is Ba–Zr (3.64 Å), whose exchange takes 6.32 eV.", "The mean distance to the atoms that were nearest to each site goes from 2.97 to 2.93 Å with Zr on Ba's site and from 2.10 to 2.52 Å with Ba on Zr's site. The distances that shorten by 0.4 Å or more, to under 3.6 Å, are 3 O–Zr from 2.97 to 2.11 Å, 1 Zr–Zr from 3.64 to 3.06 Å, 3 O–Zr from 2.97 to 2.20 Å, 2 O–O from 4.21 to 3.07 Å, 2 O–O from 4.21 to 3.19 Å, 1 O–O from 5.15 to 3.45 Å and 2 more, which may include new bonds. Besides, 1 Zr and 4 O move by 0.8 to 1.1 Å.", "The crystal's gap in r²SCAN is 3.73 eV, and the swap leaves no level deep in it, and no free electrons or holes.", "A learned potential (PET-OMat) gave DFT its first guess. It also pushed the atoms around this pair to look for other minima, and the lowest that it reached in that way led DFT to the form that counts. Also relaxed: the same pair from its first guess, 0.21 eV higher."]}, "run_times": {"this_property": ["The learned potential PET-OMat, relaxations of a supercell with an antisite pair (60 atoms, 1 defect position): 56 s on 16 vCPUs (Intel Xeon).", "r²SCAN relaxation in a fixed cell, 3 runs (60 atoms, 8 k-points): from 54 s (4 steps) to 3.8 min (10 steps) on 16 vCPUs (AMD EPYC), summing to 8.2 min.", "r²SCAN single point, 6 runs (60 atoms): from 34 s to 1.7 min (both of those: 8 k-points, spin-polarised) on 16 vCPUs, summing to 6.1 min.", "r²SCAN single point, 2 runs (5 atoms): 2 s (96 k-points) and 4 s (324 k-points) on 4 vCPUs (AMD EPYC).", "Together these used 4.1 vCPU-hours.", "Its runs, timed or not, include those on the perfect crystal."]}}